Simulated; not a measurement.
{"formula": "MgSn(AsO4)2", "space_group": "C2/m", "property": "elastic stiffness", "method": {"name": "r²SCAN, from the stresses under strains of about 1% with the atoms relaxed, at 0 K", "program": "dft", "known_error": "In our tests of r²SCAN on semiconductors and insulators without moments, the bulk modulus was typically 6% from the measured one (167 crystals), and the shear modulus 4%, mostly too high (57)."}, "notes": ["The constants are the independent ones, in Voigt's notation, with x along a and y in the plane of a and b.", "The first three moduli are a polycrystal's, as Hill's means of Reuss's and Voigt's bounds, and they give the sound speeds and the Debye temperature. The hydrostatic bulk modulus is a single crystal's, in the limit of zero pressure. The minimum conductivity is Cahill's estimate of what vibrations alone would carry in the same solid fully disordered, at high temperature, and isn't the crystal's.", "An elastically stable crystal can still have unstable vibrations.", "The values leave out spin–orbit coupling.", "The remaining notes are on the crystal's structure and ground state.", "The gap in r²SCAN is typically 20 to 30% too narrow, by our tests."], "structure": {"cell": {"a": 8.145, "b": 5.498, "c": 6.575, "beta": 91.11}, "sites": [["Mg", "2a", 0, 0, 0], ["Sn", "2c", 0, 0, 0.5], ["As", "4i", 0.35, 0, 0.2505], ["O", "4i", 0.2416, 0, 0.0391], ["O", "4i", 0.246, 0, 0.4702], ["O", "8j", 0.0246, 0.2474, 0.7403]], "relaxed_in": "r²SCAN", "starting_structure": "a calculated one, made by putting other elements into a structure from the Materials Project or the Crystallography Open Database and relaxing it with the learned potential PET-OMat"}, "values": {"bulk_modulus_GPa": 78.5, "shear_modulus_GPa": 52.9, "young_modulus_GPa": 130, "poisson_ratio": 0.22, "elastically_stable": true, "elastic_constants_GPa": {"C11": 108, "C12": 71.1, "C13": 37.2, "C22": 256, "C23": 43.3, "C33": 117, "C44": 53.7, "C55": 72.7, "C66": 45.0, "C15": 13.2, "C25": 12.7, "C35": 18.8, "C46": 6.0}, "density_g_per_cm3": 4.75, "hydrostatic_bulk_modulus_GPa": 69.8, "bulk_modulus_bounds_GPa": [69.8, 87.1], "shear_modulus_bounds_GPa": [49.7, 56.2], "universal_anisotropy_index": 0.91, "bulk_over_shear_modulus": 1.48, "young_moduli_along_x_y_z_GPa": [81.6, 206, 99.3], "linear_compressibilities_along_x_y_z_per_TPa": [6.69, 1.09, 6.54], "longitudinal_sound_speed_km_per_s": 5.6, "transverse_sound_speed_km_per_s": 3.34, "mean_sound_speed_km_per_s": 3.7, "debye_temperature_K": 477, "minimum_lattice_thermal_conductivity_W_per_m_K": 1.3}, "ground_state": {"method": "r²SCAN", "program": "dft", "energy_above_hull_meV_per_atom": 31, "magnetic_order": "none"}, "run_times": {"this_property": ["r²SCAN relaxation in a fixed cell for the elastic constants, 9 runs (12 atoms, 144 k-points): from 10 s (2 steps) to 50 s (5 steps) on 4 vCPUs, summing to 4.2 min."]}}